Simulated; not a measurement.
{"formula": "Er2Ni2Al", "space_group": "Immm", "property": "plasma frequency and Fermi velocity", "method": {"name": "r²SCAN", "program": "Our DFT code and BoltzTraP2 26.3.1", "known_error": "In our tests on 28 metals, its plasma frequencies missed the measured ones by 13% in the median and were mostly too high, most of all in the magnets Fe and FeSn, at 1.7 and 2.6 times the measured."}, "notes": ["BoltzTraP2 interpolated the bands from 356 irreducible k-points. The sums over the Fermi surface are at 300 K, without spin–orbit coupling. The plasma frequency is Drude's, unscreened. All electrons are taken to have one mean free path λ, which isn't calculated. Correlations that make electrons heavier are left out.", "The remaining notes are on the crystal's structure and ground state.", "Er is calculated as trivalent, with its 4f electrons held in the core, so their moment and levels are left out. Its PAW file is pslibrary's, regenerated with an added f projector that was set by agreement with VASP."], "structure": {"cell": {"a": 4.136, "b": 5.323, "c": 8.169}, "sites": [["Er", "4i", 0, 0, 0.2977], ["Ni", "4g", 0, 0.2668, 0], ["Al", "2b", 0, 0.5, 0.5]], "relaxed_in": "r²SCAN", "starting_structure": "a calculated one from the Materials Project"}, "values": {"plasma_frequency_eV": 4.01, "rms_fermi_velocity_1e5_m_per_s": 4.55, "resistivity_times_mean_free_path_1e-16_ohm_m2": 14.8, "lowest_plasma_frequency_eV": 2.7, "highest_plasma_frequency_eV": 5.15, "resistivity_times_mean_free_path_along_best_axis_1e-16_ohm_m2": 10.3, "resistivity_times_mean_free_path_along_worst_axis_1e-16_ohm_m2": 27.1}, "ground_state": {"method": "r²SCAN", "program": "our DFT code", "energy_above_hull_meV_per_atom": 0, "magnetic_order_without_4f_moments": "none"}, "notes_on_the_results": {"notes": ["The plasma frequency is 5.15 eV along a, 3.80 along c and 2.70 along b, with a root mean square of 4.01.", "The resistivity times λ is 10.3 × 10⁻¹⁶ Ω m² along a, 14.6 along c and 27.1 along b, with a harmonic mean of 14.8."]}, "run_times": {"this_property": ["Our DFT code, r²SCAN single point with band energies, 3 runs (5 atoms, 576 k-points): from 11 s (bands at 320 k-points) to 20 s (bands at 356 k-points) on 4 vCPUs (AMD EPYC), summing to 44 s.", "BoltzTraP2, band interpolation and Boltzmann transport, 2 runs (5 atoms, 4 bands): 4 s (152 irreducible k-points) and 5 s (356 irreducible k-points) on 4 vCPUs (Intel Xeon).", "Together these used 3.5 vCPU-minutes."]}}